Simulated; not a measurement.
{"formula": "AgCrTiS4", "space_group": "P2/m", "property": "band gap", "method": {"name": "HSE06, without phonons or spin–orbit coupling", "program": "dft", "known_error": "In our tests on 44 magnetic insulators of 3d metals, HSE06 missed the measured gap, mostly an edge of absorption, by 0.7 eV on average, and was usually too wide."}, "notes": ["Whether the gap is direct is judged in the zone of the magnetic cell, which is twice as large as the crystal's primitive cell and folds its bands.", "HSE06 can open a false gap in a magnetic chalcogenide, pnictide or intermetallic compound of V, Cr, Fe, Co or Ni that is really a metal, or make a real gap far too wide: in one of our tests three times the measured one.", "The remaining notes are on the crystal's structure and ground state.", "r²SCAN can choose the wrong magnetic order, or give one to a crystal that really has none."], "structure": {"cell": {"a": 5.983, "b": 3.485, "c": 12.71, "beta": 90.47}, "sites": [["Ag", "1a", 0, 0, 0], ["Ag", "1h", 0.5, 0.5, 0.5], ["Cr", "2m", 0.013, 0, 0.7478], ["Ti", "2n", 0.4803, 0.5, 0.7528], ["S", "2m", 0.3282, 0, 0.3531], ["S", "2m", 0.3395, 0, 0.8642], ["S", "2n", 0.1575, 0.5, 0.1484], ["S", "2n", 0.1666, 0.5, 0.6387]], "relaxed_in": "r²SCAN", "starting_structure": "a calculated one from the Materials Project"}, "values": {"band_gap_eV": 1.0, "gap_type": "direct", "least_direct_gap_eV": 1.0}, "ground_state": {"method": "r²SCAN", "program": "dft", "energy_above_hull_meV_per_atom": 14, "band_gap_eV": 0.46, "magnetic_order": "antiferromagnetic"}, "notes_on_the_results": {"notes": ["The remaining notes are on the crystal's structure and ground state.", "Another structure of this formula, one from the Materials Project in space group I2_12_12_1, lies 10 meV per atom below the crystal."]}, "run_times": {"this_property": ["HSE06 single point with band energies (28 atoms, 18 k-points, bands at 9 k-points, spin-polarised): 1.9 min on 16 vCPUs (AMD EPYC).", "PBEsol+U single point (28 atoms, 6 k-points, spin-polarised): 17 s on 4 vCPUs (AMD EPYC).", "HSE06 single point (28 atoms, 18 k-points, spin-polarised): 80 s on 16 vCPUs (AMD EPYC).", "Together these used 53 vCPU-minutes."]}}